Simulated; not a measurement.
{"formula": "LaTiPt2Cu", "space_group": "I-4m2", "property": "relaxed structure and formation energy", "method": {"name": "r²SCAN", "program": "our DFT code", "known_error": "On alloys and other crystals with few anions or none in our tests, it missed measured formation enthalpies by 0.05 eV per atom and volumes by 1.5% on average. Its competing phases and elements may have used any of our builds. Put on one zero, their energies agreed within 0.13 meV per atom in nine of ten, but about one magnetic run in fifty ended in another state."}, "notes": ["A learned potential took the relaxation's first steps, and DFT finished it. No distortion of lower symmetry was looked for, except any that an order of spins or orbitals brings, so the crystal may be unstable against one.", "The values with spin–orbit coupling rest on a further run, with no atom moved. All the others leave it out. In our tests on six compounds, our DFT code and VASP differed by 0.01 eV per atom on average in the coupling's effect on the formation energy.", "The hull is built from a list of measured and predicted phases of these elements, in the same method. Most of those were relaxed by a learned potential and then loosely by DFT, which in a few left the potential's cell as it was.", "In our tests the cohesive energies of 22 transition metals missed by 0.4 eV per atom on average, and a compound carries its elements' errors in proportion.", "The states at the Fermi level are averaged over about 0.1 eV.", "Our list of phases has no other structure of this formula, so none was compared."], "structure": {"cell": {"a": 3.974, "c": 12.233}, "sites": [["La", "2a", 0, 0, 0], ["Ti", "2c", 0, 0.5, 0.25], ["Pt", "4e", 0, 0, 0.3867], ["Cu", "2d", 0, 0.5, 0.75]], "relaxed_in": "r²SCAN", "before_relaxation": {"source": "a calculated one from the Alexandria database", "space_group": "I-4m2", "cell": {"a": 3.995, "c": 12.308}, "sites": [["La", "2a", 0, 0, 0], ["Ti", "2c", 0, 0.5, 0.25], ["Pt", "4e", 0, 0, 0.3878], ["Cu", "2d", 0, 0.5, 0.75]]}}, "values": {"formation_energy_eV_per_atom": -0.813, "energy_above_hull_meV_per_atom": 106, "cohesive_energy_eV_per_atom": 5.59, "band_gap_eV": 0.0, "states_at_fermi_level_per_eV_per_atom": 0.79, "unenhanced_sommerfeld_coefficient_mJ_per_K2_per_mol_of_atoms": 1.85, "density_g_per_cm3": 11.01, "volume_Å3_per_atom": 19.32, "magnetic_order": "none", "formation_energy_with_spin_orbit_eV_per_atom": -0.802, "band_gap_with_spin_orbit_eV": 0.0, "states_at_fermi_level_with_spin_orbit_per_eV_per_atom": 0.77, "dimensions_of_bonding": 3, "is_polar": false, "nearest_neighbours_Å": {"Pt–Cu": 2.6, "Ti–Pt": 2.6, "La–Pt": 3.13}, "neighbours": {"La": "8 Pt at 3.13 Å, 4 Ti at 3.65 Å, 4 Cu at 3.65 Å and 4 La at 3.97 Å", "Ti": "4 Pt at 2.60 Å, 4 Cu at 2.81 Å and 4 La at 3.65 Å", "Pt": "2 Ti at 2.60 Å, 2 Cu at 2.60 Å, 1 Pt at 2.77 Å and 4 La at 3.13 Å", "Cu": "4 Pt at 2.60 Å and 4 Ti at 2.81 Å"}, "shortest_distances_of_other_pairs_Å": {"Ti–Ti": 3.97, "Cu–Cu": 3.97}, "lowest_mixture_of_other_formulas": [{"formula": "TiPtCu", "space_group": "I4mm", "share_of_atoms": 0.6, "formation_energy_eV_per_atom": -0.682, "structure_is_by_analogy": true}, {"formula": "LaPt", "space_group": "Cmcm", "share_of_atoms": 0.4, "formation_energy_eV_per_atom": -1.273, "structure_is_from": "the Materials Project"}], "energy_above_that_mixture_meV_per_atom": 106}, "notes_on_the_results": {"notes": ["The formation energy is relative to double hcp La, ω-Ti (lower in r²SCAN than its usual form), fcc Pt and fcc Cu.", "No lower state came from starting with parallel or opposed spins."]}, "run_times": {"relaxation_and_ground_state": ["The learned potential PET-MAD, first guess at the structure, which DFT may not use (5 atoms): 10 s on 4 vCPUs (Intel Xeon).", "Our DFT code, r²SCAN single point, 10 runs: from 10 s (5 atoms, 400 k-points, light settings) to 53 s (10 atoms, 196 k-points, spin-polarised, light settings) on 4 vCPUs (Intel Xeon), summing to 4.0 min.", "Our DFT code, r²SCAN single point (10 atoms, 288 k-points, spin-polarised, light settings): 17 s on 16 vCPUs (AMD EPYC).", "Our DFT code, r²SCAN relaxation (5 atoms, 400 k-points, 5 steps): 25 s on 4 vCPUs (Intel Xeon).", "Our DFT code, r²SCAN single point with band energies (5 atoms, 512 k-points, bands at 210 k-points): 34 s on 4 vCPUs (Intel Xeon).", "Our DFT code, r²SCAN single point with density of states (5 atoms, 243 k-points, 1,944-point k-mesh for the density of states): 31 s on 4 vCPUs (Intel Xeon).", "Our DFT code, r²SCAN+SOC single point with density of states (5 atoms, 243 k-points, 1,944-point k-mesh for the density of states): 25 s on 16 vCPUs (Intel Xeon).", "Together these used 34 vCPU-minutes."]}}